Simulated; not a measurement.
{"formula": "Ag2CdSnSe3S", "space_group": "Cm", "property": "electronic permittivity and Born charges", "method": {"name": "HSE06 perturbation theory, with the ions held, on the structure from r²SCAN+rVV10", "program": "dft", "known_error": "In our tests of HSE06 on 19 crystals without moments, the electronic permittivity was typically 2% from the measured one, and at worst 35% too low."}, "notes": ["The structure's stability wasn't tested in HSE06.", "The remaining notes are on the crystal's structure and ground state.", "The ground state's two gaps alone don't show whether spin–orbit coupling has inverted the bands.", "r²SCAN+rVV10 puts Cu's and Ag's filled d levels too high, so such a compound's gap is typically 0.6 to 1.1 eV too narrow, and can close."], "caution": "Some of these results are doubtful; see the notes after them.", "structure": {"cell": {"a": 8.291, "b": 8.4, "c": 7.368, "beta": 123.91}, "sites": [["Ag", "4b", 0, 0.2329, 0], ["Cd", "2a", 0.497, 0, 0.4807], ["Sn", "2a", 1.0028, 0, 0.487], ["Se", "2a", 0.6323, 0, 0.2278], ["Se", "4b", 0.1203, 0.2435, 0.7353], ["S", "2a", 0.1244, 0, 0.2531]], "relaxed_in": "r²SCAN+rVV10", "starting_structure": "a calculated one from the Open Quantum Materials Database"}, "values": {"electronic_permittivity": null, "refractive_index": null, "principal_refractive_indices": null, "birefringence": null, "reflectance_below_the_gap": null, "electronic_polarisability_Å3_per_formula_unit": null, "electronic_permittivity_tensor": null, "born_charges_e": null}, "ground_state": {"method": "r²SCAN+rVV10", "program": "dft", "energy_above_hull_meV_per_atom": 18, "magnetic_order": "none"}, "notes_on_the_results": {"notes": ["The numbers that follow are only as calculated, and are too unsure to count as results. The response to a field didn't converge with the k-points of our usual mesh, and no finer one was run.", "Electronic permittivity ε∞, with the ions held: 6.67 along b, and from 6.45 to 6.84 in the plane of a and c, with a mean of 6.65. Well below the gap and above the vibrations, the mean gives a refractive index of 2.579, and the birefringence is 0.074.", "Born charges in e, as means over directions: Ag +1.22, Cd +2.32 (principal values +1.70, +2.62 and +2.65), Sn +2.94, Se1 −1.85 (principal values −2.52, −1.70 and −1.34), Se2 −1.85 (principal values −2.59, −1.69 and −1.28), S −2.16 (principal values −2.99, −1.92 and −1.57).", "Where the gap without exact exchange is narrow or closed, as it is here, HSE06's electronic permittivity can be far off.", "Spin–orbit coupling may invert the bands, and these values, which leave it out, could then be far off."]}, "run_times": {"this_property": ["HSE06 single point (8 atoms, 36 k-points): 1.8 min on 16 vCPUs (AMD EPYC).", "HSE06 DFPT permittivity and Born charges with their ground state (8 atoms, 36 k-points): 19 min on 16 vCPUs (AMD EPYC).", "Together these used 5.6 vCPU-hours."]}}